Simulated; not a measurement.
{"formula": "Y5Nb2O12", "space_group": "C2/m", "property": "band gap", "method": {"name": "HSE06, without phonons or spin–orbit coupling", "program": "dft", "known_error": "We have no test on such magnets, and in our tests on 44 magnetic insulators of 3d metals HSE06 missed the measured gap by 0.7 eV on average."}, "notes": ["Whether the gap is direct is judged in the zone of the magnetic cell, which is twice as large as the crystal's primitive cell and folds its bands.", "An atomic sphere holds only a third to three quarters of a 4d or 5d ion's spin.", "The remaining notes are on the crystal's structure and ground state.", "r²SCAN can choose the wrong magnetic order, or give one to a crystal that really has none."], "structure": {"cell": {"a": 12.321, "b": 5.88, "c": 7.391, "beta": 107.57}, "sites": [["Y", "2a", 0, 0, 0], ["Y", "4i", 0.3021, 0, 0.1372], ["Y", "4i", 0.3095, 0, 0.6753], ["Nb", "4h", 0, 0.2368, 0.5], ["O", "4i", 0.0008, 0, 0.3043], ["O", "4i", 0.4993, 0, 0.6903], ["O", "8j", 0.1541, 0.2509, 0.074], ["O", "8j", 0.1652, 0.2652, 0.5846]], "relaxed_in": "r²SCAN", "starting_structure": "a calculated one from the Alexandria database"}, "values": {"band_gap_eV": 1.73, "gap_type": "direct", "least_direct_gap_eV": 1.73, "sizes_of_the_largest_moments_within_atomic_spheres_μB": {"Nb": 0.2}}, "ground_state": {"method": "r²SCAN", "program": "dft", "energy_above_hull_meV_per_atom": 17, "band_gap_eV": 0.9, "magnetic_order": "antiferromagnetic"}, "run_times": {"this_property": ["HSE06 single point with band energies (38 atoms, 18 k-points, bands at 7 k-points, spin-polarised): 11 min on 32 vCPUs (Intel Xeon)."]}}